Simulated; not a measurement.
{"formula": "CaAsO3", "space_group": "P1", "property": "orbital make-up of the electronic states", "method": {"name": "r²SCAN, with Löwdin's projections of the states", "program": "our DFT code", "known_error": "In our tests on 61 crystals, our DFT code and VASP agreed within 0.05 eV on a centre and 1 point on a share nine times in ten, but another choice of orbitals often changes a share by 10 to 60% of itself, and typically moves a centre by 0.1 eV, or by 0.3 for an early metal's d and 0.7 for a metal's p."}, "notes": ["Our DFT code projects the states on free atoms' orbitals, made orthogonal by Löwdin's method, and our own script averages over energy, so counts and shares are approximate.", "A shell's centre is the mean energy of the middle 80% of its filled states, over all its element's atoms, and its marks are the means around their 10% and 90% points. Its count includes its share of the bonds, so a formally empty shell has one too.", "What a shell has below the lowest energy that is counted, as in the 2s bands of N, O and F, is left out, so its count can be short.", "Energies are from the valence-band top, and states are counted down to −12 eV, or −17 for As 4s. A shell may have gaps between its marks, so its centre is a mean and needn't be a level. Weight in a distant band can pull a mark far out, and the centre too.", "The shares of the highest filled and the lowest empty state are means over any states that are degenerate with them. Those within 0.3 eV can differ, since a flatter band nearby can outweigh that state.", "The rest of the states lies in shells that aren't named, such as most elements' outer s, or in no orbital, as between the atoms. Most metals' empty p shells aren't projected on, so their neighbours' counts and shares take in part of that weight.", "The empty d shell of Ca is projected on for the shares, and not for the counts.", "The d shell of Ca is wide enough to take in part of the neighbours' states, so its weight in the filled states can be too high.", "The remaining notes are on the crystal's structure and ground state.", "The gap in r²SCAN is typically 20 to 30% too narrow, by our tests."], "caution": "The crystal's structure or ground state is in some doubt; see the notes after the results.", "structure": {"cell": {"a": 5.247, "b": 5.549, "c": 6.166, "alpha": 97.09, "beta": 109.64, "gamma": 115.69}, "sites": [["Ca", "1a", 0, 0, 0], ["Ca", "1a", 0.0055, 0.5271, 0.501], ["As", "1a", 0.5275, 0.3075, 0.8396], ["As", "1a", 0.5893, 0.8176, 0.3485], ["O", "1a", 0.2029, 0.9842, 0.7242], ["O", "1a", 0.2243, 0.7757, 0.2443], ["O", "1a", 0.4936, 0.5537, 0.715], ["O", "1a", 0.5543, 0.4218, 0.126], ["O", "1a", 0.796, 0.0756, 0.2496], ["O", "1a", 0.8177, 0.2798, 0.797]], "relaxed_in": "r²SCAN", "starting_structure": "a calculated one from the Alexandria database"}, "values": {"filled_shells": {"As 4s": {"electrons_per_atom": 0.9, "centre_eV": -7.46, "lower_mark_eV": -9.3, "upper_mark_eV": -0.3}, "As 4p": {"electrons_per_atom": 1.5, "centre_eV": -4.41, "lower_mark_eV": -5.6, "upper_mark_eV": -1.4}, "O 2p": {"electrons_per_atom": 5.1, "centre_eV": -2.85, "lower_mark_eV": -5.9, "upper_mark_eV": -1.2}}, "shares_within_0.3_eV_of_the_valence_band_top_percent": {"O 2p": 65, "As 4s": 16, "As 4p": 13, "Ca 3d": 2, "the rest": 4}, "shares_within_0.3_eV_of_the_conduction_band_bottom_percent": {"As 4p": 52, "O 2p": 26, "Ca 3d": 6, "As 4s": 6, "the rest": 10}, "shares_of_the_highest_filled_state_percent": {"O 2p": 67, "As 4s": 14, "As 4p": 13, "Ca 3d": 2, "the rest": 3}, "shares_of_the_lowest_empty_state_percent": {"As 4p": 46, "O 2p": 27, "As 4s": 8, "Ca 3d": 5, "the rest": 14}}, "ground_state": {"method": "r²SCAN", "program": "our DFT code", "energy_above_hull_meV_per_atom": 116, "magnetic_order": "none"}, "notes_on_the_results": {"notes": ["The remaining notes are on the crystal's structure and ground state.", "The crystal lies 116 meV per atom above another structure of this formula, one built by analogy with a form of MgGeO₃, in space group P-1."]}, "run_times": {"this_property": ["Our DFT code, r²SCAN single point with density of states, 2 runs (10 atoms, 180 k-points, 1,560-point k-mesh for the density of states): 48 to 53 s each on 16 vCPUs (AMD EPYC).", "Of these, the runs added for the analysis of the shells (methods run: r²SCAN) used 13 vCPU-minutes.", "Of these, the runs added for the analysis of the band edges (methods run: r²SCAN) used 14 vCPU-minutes.", "A calculation may also rest on runs that weren't added for it."]}}